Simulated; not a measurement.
{"formula": "SrYPt2Ga2", "space_group": "P-3m1", "property": "plasma frequency and Fermi velocity", "method": {"name": "r²SCAN", "program": "The DFT code and BoltzTraP2 26.3.1", "known_error": "In our tests on 28 metals, its plasma frequencies missed the measured ones by 13% in the median and were mostly too high, most of all in the magnets Fe and FeSn, at 1.7 and 2.6 times the measured."}, "notes": ["BoltzTraP2 interpolated the bands from 493 irreducible k-points. The sums over the Fermi surface are at 300 K, without spin–orbit coupling. The plasma frequency is Drude's, unscreened. All electrons are taken to have one mean free path λ, which isn't calculated. Correlations that make electrons heavier are left out."], "values": {"plasma_frequency_eV": 5.07, "rms_fermi_velocity_1e5_m_per_s": 6.3, "resistivity_times_mean_free_path_1e-16_ohm_m2": 13.2, "lowest_plasma_frequency_eV": 2.81, "highest_plasma_frequency_eV": 5.89, "resistivity_times_mean_free_path_along_best_axis_1e-16_ohm_m2": 10.3, "resistivity_times_mean_free_path_along_worst_axis_1e-16_ohm_m2": 30.1}, "structure": {"cell": {"a": 4.412, "c": 7.818}, "sites": [["Sr", "1a", 0, 0, 0], ["Y", "1b", 0, 0, 0.5], ["Pt", "2d", "1/3", "2/3", 0.2924], ["Ga", "2d", "1/3", "2/3", 0.7179]], "relaxed_in": "r²SCAN", "starting_structure": "a calculated one from the Alexandria database"}, "ground_state": {"method": "r²SCAN", "program": "dft", "energy_above_hull_meV_per_atom": 16, "magnetic_order": "none"}, "notes_on_the_results": {"notes": ["The plasma frequency is 5.89 eV in the ab plane and 2.81 along c, with a root mean square of 5.07. On their own k-mesh, these sums have 0.55 states per eV and atom at the Fermi level.", "The resistivity times λ is 10.3 × 10⁻¹⁶ Ω m² in the ab plane and 30.1 along c, with a harmonic mean of 13.2."]}, "run_times": {"this_property": ["r²SCAN single point with band energies, 2 runs (6 atoms, 375 k-points): 13 s (bands at 76 k-points) and 19 s (bands at 202 k-points) on 4 vCPUs (AMD EPYC).", "r²SCAN single point with band energies, 3 runs (6 atoms, 375 k-points): from 9 s (bands at 493 k-points) to 14 s (bands at 320 k-points) on 16 vCPUs (AMD EPYC), summing to 33 s.", "BoltzTraP2, band interpolation and Boltzmann transport, 3 runs (6 atoms, 5 bands): from 8 s (76 irreducible k-points) to 15 s (493 irreducible k-points) on 4 vCPUs (AMD EPYC), summing to 33 s.", "Together these used 13 vCPU-minutes."]}}